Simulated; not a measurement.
{"formula": "Rb2ICl", "space_group": "R-3m", "property": "refractive index and optical absorption", "method": {"name": "r²SCAN with spin–orbit coupling, by independent particles, with the shift that would give HSE06's gap without the coupling, and without excitons, local fields or phonons", "program": "dft", "known_error": "In our tests it missed 15 measured gaps of compounds of Tl, Pb or Bi by 0.4 eV on average, mostly too low, and eight refractive indices were 4% too high."}, "notes": ["Each transition is smeared by 0.1 eV, which limits how well an onset is placed.", "The onsets rest on HSE06's gap, which is too narrow in such halides, and leave out excitons, which lower a real edge and so take back part of that error. In our tests on five, that gap lay from 1.5 eV under the measured edge of absorption to 0.3 above it.", "The remaining notes are on the crystal's structure and ground state.", "The gap of a halide in r²SCAN+rVV10 is typically 25 to 35% too narrow, by our tests.", "With spin–orbit coupling a gap in r²SCAN+rVV10 is usually too narrow, so it needn't be nearer the real one than the gap without."], "values": {"refractive_index_at_long_wavelengths": 1.64, "electronic_permittivity": 2.7, "refractive_index_at_589_nm": 1.67, "refractive_index_at_589_nm_by_polarisation": {"across c": 1.67, "along c": 1.68}, "birefringence_at_long_wavelengths": 0.008, "birefringence_at_589_nm": 0.009, "abbe_number": 32, "onset_of_direct_absorption_at_1_per_μm_eV": 4.78, "onset_above_band_gap_eV": 0.21, "onset_of_direct_absorption_at_10_per_μm_eV": 5.88, "direct_absorption_at_589_nm_per_μm": 0, "efficiency_of_an_ideal_solar_cell_0.5_μm_thick_by_direct_absorption_percent": 0.0}, "structure": {"cell": {"a": 4.88, "c": 24.054}, "sites": [["Rb", "6c", 0, 0, 0.24], ["I", "3a", 0, 0, 0], ["Cl", "3b", 0, 0, 0.5]], "relaxed_in": "r²SCAN+rVV10", "starting_structure": "a calculated one from the Alexandria database"}, "ground_state": {"method": "r²SCAN+rVV10", "program": "dft", "energy_above_hull_meV_per_atom": 16, "magnetic_order": "none"}, "notes_on_the_results": {"notes": ["Every transition is moved up by 0.46 eV, which without the coupling would make the least direct gap 4.88 eV, as in HSE06. The coupling narrows r²SCAN's least direct gap by 0.31 eV, to 4.12 eV, which the shift makes 4.57 eV. It narrows r²SCAN's band gap by 0.31 eV, and the same change turns the 4.88 eV in HSE06 into 4.57 eV.", "Some polarisation reaches 1 per μm at 4.68 eV, and at 4.92 eV all of them do, a spread of 0.24 eV. By axis, it is first reached at 4.68 eV across c and 4.92 eV along c.", "Up to 12 eV, the mean ε₂, smoothed by 0.1 eV, has peaks of 3.2 at 7.1 eV and 4.0 at 9.0 eV.", "Without the coupling, by the same functional and shift, absorption would reach 1 per μm at 4.95 eV, which is 0.07 eV above its band gap of 4.88 eV; the spread between polarisations would be 0.43 eV; the index at 589 nm would be 1.67; the Abbe number would be 32.9; a film's efficiency would be 0.0%."]}, "run_times": {"this_property": ["r²SCAN single point, 2 runs (4 atoms): 5 s (64 k-points) and 7 s (256 k-points) on 4 vCPUs (Intel Xeon).", "r²SCAN single point with band energies, 2 runs (4 atoms, 64 k-points): 5 s (bands at 48 k-points) and 5 s (bands at 7 k-points) on 4 vCPUs (Intel Xeon).", "HSE06 single point (4 atoms, 32 k-points): 3 s on 16 vCPUs (AMD EPYC).", "r²SCAN+SOC single point with band energies (4 atoms, 64 k-points, with a search for the band edges over many further k-points): 5 s on 16 vCPUs (AMD EPYC).", "r²SCAN+SOC single point with independent-particle optics (4 atoms, 108 k-points, 13,500-point k-mesh for the optics, 100 bands): 4.1 min on 16 vCPUs (Intel Xeon).", "r²SCAN single point with independent-particle optics (4 atoms, 108 k-points, 13,500-point k-mesh for the optics, 50 bands): 58 s on 16 vCPUs (AMD EPYC).", "r²SCAN single point with independent-particle optics (4 atoms, 108 k-points, 50 bands, k·p interpolation between the k-points): 11 s on 4 vCPUs (AMD EPYC).", "Together these used 86 vCPU-minutes."]}}